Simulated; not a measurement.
{"material": "amorphous SiO₂/largely crystalline HfO₂ with an oxide layer of 50% Hg and 50% Zr", "family": "dipole layers between amorphous silica and largely crystalline hafnia", "design": {"dopant": "Zr", "codopant": "Hg", "share": 50}, "added_cations_1e14_per_cm2": {"Hg": 3.63, "Zr": 3.63}, "method": "Learned potentials made this structure. NEP89 quenched the two films, and PET-MAD relaxed them, and then, with every mass set to 25 u, melted the middle of the stack at 5000 K, held it at 3200 K for 4.5 ps, cooled it to 1400 K in 9 ps and then to 100 K, and relaxed it. r²SCAN at 500 eV (PAW, Γ point, dipole correction) then relaxed it for up to 12 steps, towards 0.12 eV/Å. Atoms tagged 0 stayed where the potentials put them, and those tagged 2 moved as one body. The undoped stacks' and crystalline oxides' values were calculated beforehand in the DFT code, with the same PAW files. A threshold shift is the vacuum step of a blank, which is the same stack with a layer of HfO₂, less this stack's.", "check_against_measurements": "This method missed its check: for six elements, differences between mean shifts were 0.32 V off, where 0.25 was allowed and predicting no change gives 0.44. That supports a large change's direction, and not its size. The other quantities are unchecked. No measured shift was compared for Hg. No measured shift was compared for Zr.", "limits": "There is no silicon channel, gate metal or fixed charge, and the layer was put at the interface by hand. The potentials have no explicit long-range electrostatics. PET-MAD's energies favour large dipoles more than r²SCAN's do, so it probably exaggerates differences between layers. The slab's free faces can set its gap. The melt's height is fixed by an assumed volume for each oxide, which the added thickness mostly repeats.", "note": "This is one small glass. Its step scatters from glass to glass by 0.6 to 1.2 V, depending on the layer, so only the mean of many is a prediction. A state's shares are as the DFT code divides it among the atoms, and another division would give other shares.", "zero_of_the_shifts": "The blank only adds HfO₂ to HfO₂, which should shift nothing, yet its vacuum step lies 0.26 ± 0.05 V from that of the stack with no layer, for an unknown cause. So the zero of these shifts is unsure by about that much, and those from the blank were mostly more negative than the measured ones.", "r2SCAN": {"vacuum_step_hafnia_less_silica_eV": -1.658, "slab_gap_eV": 3.246, "highest_filled_state_shares": {"O": 0.94, "Si": 0.0, "Hf": 0.06, "Hg": 0.0, "Zr": 0.0}, "lowest_empty_state_shares": {"O": 0.38, "Si": 0.02, "Hf": 0.05, "Hg": 0.54, "Zr": 0.02}, "threshold_shift_V": -0.727, "largest_force_left_eV_per_angstrom": 1.649, "dopants": {"Hg": {"effective_coordination_number": 1.68, "oxygen_bond_angstrom": 2.1, "share_of_its_oxygens_on_Si": 0.67, "share_of_its_oxygens_on_Hf": 0.33}, "Zr": {"effective_coordination_number": 5.72, "oxygen_bond_angstrom": 2.119, "share_of_its_oxygens_on_Si": 0.27, "share_of_its_oxygens_on_Hf": 0.73}}, "Si_O_Si_bridges": 43, "oxygens_on_one_Si": 10, "O_O_bonds": 1}, "structure_from_the_learned_potentials": {"cell_angstrom": [10.5, 10.5, 29.0], "elements": "O Si Si Si O O O Si O O O Si Si O Si O Si Si Si O Si O O Si O O O Si Si O O O O O Si O O Si O O Si O O O O Si O O Si O O O O Si O Si O O O Si Si O O Si O O O O O O O O Hf O O Hf O O O O Hf O O Hf Hf O Hf O O O Hf O Hf O O O O O Hf O Hf O O O Hf O O Hf O O Hf Hf O O Hf O O O O Hf Hf O O O O Hf O Hf O O Hf O O O Hf O O O Hf O Hf O O Hf Hg Hg O O O Zr O O O O O O Hg O O Zr Zr Zr O Hg", "tags": "11100011111001000110111001011001110001011000001100101011000001110010000121212211121221122211111221212111221211112122221122111122221211222222112111111111111111111111", "positions_angstrom": [[2.48, 2.03, 11.652], [3.895, 2.751, 11.244], [6.684, 6.99, 9.052], [1.159, 3.825, 5.902], [6.919, 7.622, 5.917], [6.469, 1.469, 6.139], [0.073, 4.252, 9.897], [0.071, 4.903, 11.427], [0.478, 0.872, 13.134], [7.602, 0.655, 11.098], [2.656, 7.885, 10.001], [8.874, 3.632, 6.227], [10.361, 4.846, 8.402], [2.892, 8.904, 15.878], [3.841, 4.795, 5.705], [1.033, 4.197, 7.488], [7.846, 0.888, 6.816], [8.262, 1.41, 9.828], [3.071, 9.463, 10.017], [4.77, 3.497, 5.306], [7.679, 4.592, 10.574], [9.845, 1.023, 9.878], [2.163, 2.522, 14.328], [8.081, 8.376, 6.801], [1.217, 0.791, 8.138], [9.479, 2.079, 19.376], [1.856, 8.238, 7.319], [2.451, 7.03, 11.39], [0.466, 0.017, 9.312], [8.982, 2.022, 6.52], [10.392, 9.069, 8.771], [6.253, 4.755, 11.325], [6.049, 7.578, 10.41], [5.391, 5.908, 13.533], [2.26, 1.358, 7.036], [3.602, 4.779, 7.304], [3.718, 9.927, 8.529], [10.278, 0.286, 14.512], [2.317, 4.683, 5.113], [7.954, 3.031, 10.044], [1.996, 1.481, 13.111], [7.567, 8.204, 8.36], [1.594, 2.268, 5.887], [10.159, 4.002, 5.275], [4.715, 6.122, 5.384], [6.066, 3.047, 6.189], [1.009, 6.27, 11.368], [5.087, 1.686, 11.234], [0.318, 7.854, 7.794], [0.245, 6.421, 8.568], [1.664, 10.217, 10.353], [8.157, 9.908, 6.26], [2.519, 8.11, 12.631], [4.162, 3.597, 8.247], [8.906, 5.082, 11.557], [4.914, 5.226, 12.189], [7.372, 3.883, 5.665], [3.384, 2.216, 7.848], [7.768, 0.681, 8.402], [3.17, 9.232, 7.152], [5.41, 7.195, 6.394], [3.898, 3.659, 9.841], [7.59, 5.676, 9.364], [3.648, 9.281, 12.877], [5.585, 6.609, 7.908], [2.811, 0.039, 6.259], [4.04, 9.699, 11.304], [9.612, 7.793, 6.674], [8.996, 4.578, 7.55], [4.389, 8.449, 6.462], [5.712, 3.369, 7.761], [3.764, 6.098, 11.447], [4.182, 0.03, 23.458], [1.562, 3.131, 18.146], [5.654, 0.031, 22.074], [2.66, 0.056, 19.727], [2.89, 8.788, 23.831], [8.174, 7.029, 21.879], [6.938, 5.437, 16.083], [6.787, 8.6, 20.224], [0.143, 1.806, 17.61], [8.178, 3.53, 21.88], [9.204, 0.316, 17.662], [4.182, 3.53, 23.461], [6.766, 5.283, 22.365], [6.168, 8.783, 16.418], [9.726, 7.29, 14.809], [5.649, 7.032, 22.071], [0.083, 1.78, 23.882], [0.083, 8.782, 23.884], [8.778, 5.085, 16.852], [9.488, 6.926, 16.688], [8.148, 3.597, 19.76], [6.933, 1.919, 20.164], [2.418, 4.808, 15.92], [2.929, 0.031, 21.873], [5.33, 8.779, 23.886], [9.182, 5.24, 18.907], [9.434, 3.53, 23.462], [10.028, 3.418, 16.432], [1.516, 5.285, 22.359], [4.486, 3.841, 18.483], [9.23, 8.79, 19.589], [2.09, 5.287, 20.2], [1.519, 1.782, 22.358], [0.398, 7.034, 22.068], [1.726, 8.793, 20.281], [6.769, 1.78, 22.366], [7.027, 5.277, 20.324], [1.653, 1.765, 20.335], [2.787, 7.147, 19.622], [2.756, 3.402, 19.606], [5.654, 3.532, 22.074], [4.66, 6.736, 19.013], [1.518, 8.783, 22.357], [0.403, 0.032, 22.068], [0.081, 5.282, 23.884], [5.328, 5.282, 23.887], [1.932, 6.975, 17.888], [5.538, 1.922, 18.381], [9.432, 7.031, 23.461], [8.18, 0.024, 21.881], [7.058, 6.932, 18.2], [4.146, 3.821, 12.45], [4.929, 8.76, 13.681], [8.394, 0.132, 19.441], [2.927, 3.533, 21.877], [9.437, 0.028, 23.46], [8.14, 5.283, 23.835], [8.143, 1.783, 23.836], [8.31, 7.052, 19.742], [2.887, 5.287, 23.83], [3.947, 9.176, 19.003], [4.493, 1.163, 16.826], [6.768, 8.781, 22.364], [2.922, 7.04, 21.875], [0.402, 3.533, 22.069], [2.89, 1.784, 23.83], [4.179, 7.033, 23.459], [5.331, 1.78, 23.887], [2.563, 6.829, 16.086], [8.758, 0.856, 14.658], [8.14, 8.78, 23.837], [5.768, 8.605, 18.474], [6.496, 2.192, 12.702], [6.712, 9.399, 10.861], [2.989, 0.159, 13.586], [7.823, 7.591, 14.212], [10.293, 9.179, 14.562], [2.804, 0.296, 16.113], [4.594, 6.518, 16.305], [7.075, 3.585, 17.993], [0.724, 0.843, 15.744], [1.103, 6.483, 14.643], [1.827, 0.436, 17.926], [4.088, 1.585, 19.654], [8.014, 3.732, 14.009], [6.587, 0.064, 18.435], [0.566, 4.106, 12.712], [5.988, 7.309, 14.836], [0.974, 4.235, 14.812], [5.633, 5.402, 17.755], [9.411, 5.152, 14.768], [7.57, 10.126, 15.774]]}, "structure_after_r2SCAN": {"cell_angstrom": [10.5, 10.5, 29.0], "elements": "O Si Si Si O O O Si O O O Si Si O Si O Si Si Si O Si O O Si O O O Si Si O O O O O Si O O Si O O Si O O O O Si O O Si O O O O Si O Si O O O Si Si O O Si O O O O O O O O Hf O O Hf O O O O Hf O O Hf Hf O Hf O O O Hf O Hf O O O O O Hf O Hf O O O Hf O O Hf O O Hf Hf O O Hf O O O O Hf Hf O O O O Hf O Hf O O Hf O O O Hf O O O Hf O Hf O O Hf Hg Hg O O O Zr O O O O O O Hg O O Zr Zr Zr O Hg", "tags": "11100011111001000110111001011001110001011000001100101011000001110010000121212211121221122211111221212111221211112122221122111122221211222222112111111111111111111111", "positions_angstrom": [[2.389, 2.14, 11.485], [3.859, 2.776, 11.157], [6.683, 6.996, 9.039], [1.159, 3.825, 5.902], [6.919, 7.622, 5.917], [6.469, 1.469, 6.139], [0.079, 4.232, 9.887], [0.035, 4.86, 11.398], [0.481, 0.88, 12.897], [7.587, 0.669, 11.088], [2.55, 7.878, 9.972], [8.874, 3.632, 6.227], [10.361, 4.846, 8.402], [2.813, 9.166, 15.578], [3.841, 4.795, 5.705], [1.033, 4.197, 7.488], [7.846, 0.888, 6.816], [8.255, 1.405, 9.815], [3.036, 9.442, 9.966], [4.77, 3.497, 5.306], [7.658, 4.579, 10.516], [9.84, 1.031, 9.873], [2.206, 2.404, 14.237], [8.081, 8.376, 6.801], [1.217, 0.791, 8.138], [9.348, 2.414, 19.029], [1.856, 8.238, 7.319], [2.404, 7.013, 11.348], [0.456, 0.02, 9.304], [8.982, 2.022, 6.52], [10.392, 9.069, 8.771], [6.218, 4.733, 11.24], [6.056, 7.558, 10.409], [5.341, 5.95, 13.383], [2.26, 1.358, 7.036], [3.602, 4.779, 7.304], [3.718, 9.927, 8.529], [10.226, 0.289, 14.238], [2.317, 4.683, 5.113], [7.944, 3.029, 9.998], [1.978, 1.484, 12.892], [7.567, 8.204, 8.36], [1.594, 2.268, 5.887], [10.159, 4.002, 5.275], [4.715, 6.122, 5.384], [6.066, 3.047, 6.189], [0.953, 6.242, 11.435], [4.979, 1.651, 11.145], [0.318, 7.854, 7.794], [0.245, 6.421, 8.568], [1.659, 10.226, 10.352], [8.157, 9.908, 6.26], [2.523, 8.082, 12.605], [4.162, 3.597, 8.247], [8.881, 5.042, 11.54], [4.877, 5.222, 12.063], [7.372, 3.883, 5.665], [3.384, 2.216, 7.848], [7.768, 0.681, 8.402], [3.17, 9.232, 7.152], [5.41, 7.195, 6.394], [3.883, 3.732, 9.817], [7.623, 5.7, 9.344], [3.659, 9.275, 12.747], [5.585, 6.609, 7.908], [2.811, 0.039, 6.259], [4.058, 9.639, 11.197], [9.612, 7.793, 6.674], [8.996, 4.578, 7.55], [4.389, 8.449, 6.462], [5.712, 3.369, 7.761], [3.704, 6.068, 11.328], [4.008, 0.468, 22.938], [1.897, 3.539, 17.212], [5.48, 0.469, 21.553], [2.622, 0.457, 19.276], [2.716, 9.226, 23.31], [8.001, 7.468, 21.359], [6.9, 5.807, 15.877], [6.769, 9.288, 19.723], [0.074, 1.921, 17.442], [8.004, 3.968, 21.36], [9.216, 0.544, 17.449], [4.008, 3.969, 22.941], [6.592, 5.722, 21.844], [5.966, 9.038, 15.983], [9.781, 7.292, 14.412], [5.476, 7.47, 21.551], [-0.091, 2.218, 23.361], [-0.091, 9.22, 23.363], [8.708, 5.216, 16.486], [9.468, 7.04, 16.28], [8.056, 3.918, 19.328], [6.768, 2.291, 19.698], [1.893, 4.828, 16.382], [2.755, 0.47, 21.352], [5.156, 9.218, 23.366], [9.116, 5.56, 18.529], [9.26, 3.968, 22.941], [9.913, 3.464, 16.208], [1.342, 5.723, 21.839], [4.483, 4.244, 18.182], [9.267, 9.132, 19.157], [1.99, 5.675, 19.656], [1.346, 2.221, 21.838], [0.224, 7.472, 21.548], [1.609, 9.243, 19.791], [6.596, 2.219, 21.846], [6.795, 5.648, 19.696], [1.454, 2.287, 19.618], [2.704, 7.61, 19.201], [2.724, 3.853, 19.14], [5.48, 3.97, 21.554], [4.601, 7.209, 18.654], [1.344, 9.221, 21.836], [0.229, 0.471, 21.547], [-0.093, 5.72, 23.363], [5.154, 5.72, 23.367], [1.774, 7.447, 17.512], [5.462, 2.282, 17.938], [9.258, 7.47, 22.94], [8.006, 0.463, 21.36], [7.032, 7.498, 17.822], [4.111, 3.825, 12.392], [4.96, 8.803, 13.517], [8.155, 0.339, 19.137], [2.753, 3.971, 21.356], [9.263, 0.467, 22.94], [7.967, 5.722, 23.314], [7.969, 2.221, 23.315], [8.33, 7.443, 19.259], [2.713, 5.725, 23.31], [3.852, 9.579, 18.59], [4.375, 1.53, 16.416], [6.594, 9.22, 21.844], [2.749, 7.479, 21.354], [0.228, 3.972, 21.548], [2.717, 2.222, 23.309], [4.005, 7.471, 22.939], [5.157, 2.219, 23.366], [2.61, 7.228, 15.839], [8.691, 0.83, 14.196], [7.967, 9.219, 23.317], [5.67, 9.047, 18.02], [6.327, 2.134, 12.664], [6.746, 9.387, 10.822], [2.994, 0.2, 13.353], [7.89, 7.616, 13.892], [10.364, 9.18, 14.281], [2.734, 0.671, 15.681], [4.479, 6.615, 16.041], [7.046, 3.896, 17.54], [0.519, 0.984, 15.491], [1.271, 6.268, 14.51], [1.809, 0.802, 17.505], [4.0, 2.007, 19.231], [7.961, 3.603, 13.879], [6.514, 0.491, 17.851], [0.519, 3.998, 12.668], [6.053, 7.33, 14.604], [0.807, 4.133, 14.715], [5.714, 5.787, 17.658], [9.398, 5.154, 14.482], [7.313, 10.26, 15.147]]}, "run_times": ["melt and quench of 2 cells with the learned potential PET-MAD, 64 runs (164 atoms): 2,432 to 6,068 s each on 4 vCPUs (AMD EPYC, Intel Xeon).", "r²SCAN relaxation, 117 runs (164 atoms): 139 to 2,108 s each on 16 vCPUs (AMD EPYC, Intel Xeon).", "HSE06 single point, 2 runs (164 atoms): 415 to 482 s each on 16 vCPUs (AMD EPYC)."]}